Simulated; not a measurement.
{"formula": "Ba2AlMoO6", "space_group": "I4/mmm", "property": "altermagnetism and spin splitting", "method": {"name": "r²SCAN+U (U = 2.7 eV on Mo)", "program": "dft", "known_error": "Its classing of a given order agreed with a second analysis for all 137 antiferromagnets in our tests, so it is as sure as the calculated order and structure."}, "notes": ["In the calculated order, spins are opposed in half of the Mo–Mo pairs at 5.60 Å and in all at 5.65 Å. The real crystal's pattern can be another.", "The remaining notes are on the crystal's structure and ground state.", "The gap in r²SCAN+U may be too narrow, but a U on Mo or W can also open a gap in a crystal that is really a metal.", "r²SCAN+U can choose the wrong magnetic order, or give one to a crystal that really has none.", "A U can give moments to a compound with one d electron that really has none, as it does the metal SrVO₃, and VO₂, whose ions really pair."], "values": {"is_altermagnet": false, "largest_spin_moment_within_a_sphere_μB": 0.52}, "structure": {"cell": {"a": 5.653, "c": 7.846}, "sites": [["Ba", "4d", 0, 0.5, 0.25], ["Al", "2a", 0, 0, 0], ["Mo", "2b", 0, 0, 0.5], ["O", "4e", 0, 0, 0.2555], ["O", "8h", 0.2443, 0.2443, 0]], "relaxed_in": "r²SCAN+U (U = 2.7 eV on Mo)", "starting_structure": "a calculated one from the Alexandria database"}, "ground_state": {"method": "r²SCAN+U", "program": "dft", "energy_above_hull_meV_per_atom": 59, "magnetic_order": "antiferromagnetic"}, "notes_on_the_results": {"notes": ["It isn't an altermagnet, since a translation takes one spin's atoms to the other's, which makes the two spins' bands the same at every k-point. None of the orders that were searched is one."]}}